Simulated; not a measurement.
{"film": "amorphous InGaZnO₄ of low density (4.75 g/cm³)", "defect": "one added H", "method": "Plane-wave PAW DFT in VASP 6.6.1, with the potentials In_d, Ga_d_GW, Zn, O and H, at 450 eV, in a periodic amorphous cell of about 72 metal atoms, made self-consistent at the one k-point (¼, ¼, ¼). Each run begins with a rough one in PBEsol, which in a charged cell gives a BRMIX warning, as it starts from neutral atoms. Every run is a single point at a structure that r²SCAN relaxed in our DFT code, in a cell that a learned potential had quenched. A defect's structure is a minimum from a search about one site. It needn't be the lowest there, nor its charge the stable one. The cell has one defect for about 100 O, and a uniform background cancels any charge. Its O are matched to the perfect film's by the least movement, which also names any vacant site, and a distance from the defect is from the nearest of that site and its H. r²SCAN and LAK are meta-GGAs, and HSE06 is a screened hybrid. A shift is a core electron's binding energy, as XPS sees it, less its element's mean in the perfect cell. An initial-state shift has no hole, and is that of the depth of r²SCAN's 1s level, for the metals too. A shift with the hole comes from the cost in total energy of taking an electron from one atom's O 1s, In 3d, Ga 2p or Zn 2p shell and out of the cell, while the valence electrons relax, without spin, and the atoms and the other core electrons are held. That cost less the 1s level's depth is set against its mean over eight O, or two atoms of that metal, drawn at random from the perfect cell, and the difference is added to the initial-state shift. A defect's cell is aligned with the perfect one on the levels of the half of the atoms that lie furthest from the defect. The atoms described are any hydroxyl's O, the nearest metal to any H on metal and, where electrons are trapped, the nearby metal or pair of metals whose spheres gain most s electrons in r²SCAN. Beside an H, those must also match the metals that hold the electrons in our DFT code. If that leaves no O or no metal, the most changed one is added, which is that within 4 Å whose 1s level the defect moves most, up or down. In, Ga and Zn count as bonded to O within 2.65, 2.35 and 2.5 Å, and to H within 2.45, 2.2 and 2.25, and H to O within 1.3.", "film's_making": "The film is modelled by 8 cubic, periodic and stoichiometric cells of 168 atoms, with no surface and no hydrogen of their own. A learned potential cooled each from a melt, at 10 K/ps from 1,900 to 700 K, in a swollen box that it then released, which left it less dense, with wider voids. r²SCAN relaxed the cells to zero pressure, though a cube keeps a shear stress of about 1 GPa, and aged them: it put a vacancy (neutral, and +2) or a proton at each O, or a hydride beside each metal atom, relaxed, undid that and relaxed again, and kept any form that was over 0.04 eV lower with no O–O or metal–metal bond. A wider search can still find lower ones. A sputtered or ALD film isn't made so, and its structure may differ.", "known_errors": "An initial-state shift can have the wrong sign beside a defect: in our first 450 or so defects, r²SCAN's hole added 0.4 to 1.0 eV at a hydroxyl, and took 0.3 to 1.0 eV from a metal with trapped electrons, 0.2 ± 0.1 from a hydride's metal and 0.1 ± 0.2 from an O beside a vacancy. Beside a charged defect that was alone, with no free carriers, the shifts would be roughly 0.2 eV higher for each positive charge and lower for each negative one, which can be 100% of them, and that isn't added. The few drawn atoms leave the zero of the shifts with a hole unsure by about 0.04 eV, or 8% of a shift of 0.5 eV. In five defects' cells, a cutoff of 600 eV or four k-points moved r²SCAN's shifts by at most 0.01 eV, or 2% of their mean size. Between gases, such shifts were within about 5% of those of PySCF with all electrons, though each metal had only two or three gases. No larger cell was tried, and no second code has repeated a film.", "lab_check": "Against hydroxyls' measured O 1s shifts in eight crystalline hydroxides and oxyhydroxides, r²SCAN's were 14% (0.16 eV) off on average, mostly too small, which passes our bar of 25%. LAK's and HSE06's were 12% off. In amorphous InGaZnO₄, ZnGa₂O₄ and ZnAl₂O₄, seven separations of O 1s from a metal's line, less the same in that metal's own oxide, were 92% (0.23 eV) off in r²SCAN, which misses that bar, though the sources themselves scatter by 0.1 to 0.3 eV. The shifts of metal–metal bonds in GaSe and InSe had the right sign and were 33% too small, but are too few for a test. No shift at a vacancy or a hydride was checked.", "series": "XPS shifts: added H atoms in amorphous InGaZnO₄ of low density (4.75 g/cm³)", "cell": {"name": "cell 5, site 103", "atoms_with_no_defect": "In24 Ga24 Zn24 O96", "side_Å": 13.77, "film's_density_g/cm³": 4.75}, "charge": "+1", "hydrogen_is": "a hydroxyl", "atoms_within_4_Å_of_the_defect_or_described_below,_by_their_numbers_in_this_cell,_xyz_in_Å": "H 168: 0.00 0.00 0.00; O 143: 0.42 -0.82 -0.37; O 160: -1.26 1.26 0.45; Zn 67: 0.13 -0.74 -2.35; Ga 32: -0.80 -2.38 0.46; Zn 52: -1.17 0.50 2.25; In 13: 2.58 -0.49 0.35; O 152: -0.62 -1.46 2.16; O 112: 1.79 0.61 1.91; In 21: -2.67 0.40 -0.79; O 103: -2.51 -1.69 -0.01; O 80: -1.88 -0.82 -2.42; Zn 64: -1.14 3.17 0.54; O 87: -0.60 -3.27 -1.38; Zn 66: 1.80 -0.90 3.09; O 146: 0.07 0.51 -3.88; O 129: 2.83 -1.93 1.91; O 106: 3.72 1.13 -0.48; O 79: -0.26 1.53 3.61", "atoms": [{"line": "O 1s of atom 143", "is": "a hydroxyl's O", "neighbours_(and_how_many_O_each_metal_has)": "Zn at 2.01 Å (4 O), Ga at 2.15 Å (5 O), In at 2.30 Å (5 O); H at 0.993 Å", "from_the_defect_Å": 0.99, "in_the_perfect_film": "Ga at 1.90 Å (5 O), Zn at 1.92 Å (4 O), In at 2.12 Å (5 O)", "moved_from_there_Å": 0.21, "initial-state_shift_in_r²SCAN_eV": 1.58, "of_which_the_change_from_the_perfect_film_eV": 1.69, "shift_with_the_hole_eV": {"r²SCAN": 1.94, "LAK": 2.05, "HSE06": 1.97}}, {"line": "Ga 2p of atom 32", "is": "the most changed metal within 4 Å", "neighbours": "O at 1.90, 1.91, 1.95, 2.06 and 2.15 Å; nearest metal In at 3.11 Å", "from_the_defect_Å": 2.55, "in_the_perfect_film": "O at 1.90, 1.92, 1.93, 1.97 and 2.17 Å; nearest metal In at 3.13 Å", "moved_from_there_Å": 0.1, "initial-state_shift_in_r²SCAN_eV": 0.88, "of_which_the_change_from_the_perfect_film_eV": 0.57, "shift_with_the_hole_eV": {"r²SCAN": 0.74, "LAK": 0.82, "HSE06": 0.8}}], "other_atoms_within_4_Å": {"columns": "the atom (and its neighbours), its distance from the defect in Å, its initial-state shift in r²SCAN, and the change in that from the perfect film, in eV", "rows": ["O 160 (InZn2) 1.84 0.36 0.54", "Zn 67 (4 O) 2.47 0.45 0.32", "Zn 52 (4 O) 2.58 0.17 0.37", "In 13 (5 O) 2.65 -0.07 0.28", "O 152 (Ga2Zn) 2.68 0.44 0.27", "O 112 (In2Zn, was In2Zn2) 2.69 -0.24 -0.24", "In 21 (5 O) 2.82 0.32 0.25", "O 103 (In3Ga) 3.02 0.62 0.30", "O 80 (In3Zn) 3.17 0.21 0.21", "Zn 64 (4 O) 3.42 0.24 0.25", "O 87 (In2GaZn) 3.60 0.31 0.35", "Zn 66 (3 O) 3.68 0.36 -0.17", "O 146 (In2Zn2) 3.91 -0.22 0.08", "O 129 (InGaZn) 3.92 -0.12 -0.02", "O 106 (InGaZn) 3.92 -0.29 0.06", "O 79 (In2Zn2) 3.93 0.07 0.18"]}, "initial-state_shifts_in_r²SCAN_of_the_cell's_95_O_other_than_a_hydroxyl's": {"mean_change_from_the_perfect_film_of_the_10_within_4_Å_eV": 0.17, "greatest_eV": {"here": 1.01, "at_the_same_sites_in_the_perfect_film": 0.91}, "number_over_+0.8_eV": {"here": 2, "at_the_same_sites_in_the_perfect_film": 2}}, "rough_addition_to_the_shifts_beside_the_defect_if_it_were_alone,_with_no_background_or_free_carriers,_as_a_point_charge_in_the_film's_calculated_static_permittivity_eV": 0.3, "mean_seconds_for_one_hole_on_16_vCPUs,_with_the_last_two_starting_from_r²SCAN's_orbitals": {"the start in PBEsol": 246, "r²SCAN": 418, "LAK": 439, "HSE06": 2088}, "run_times": ["r²SCAN ground state, with core levels and field gradients, in VASP, 2 runs (168 to 169 atoms): 668 to 758 s each on 16 vCPUs (Intel Xeon).", "single points with a core hole in r²SCAN, then LAK, then HSE06, in VASP, 2 runs (169 atoms): 3,055 to 3,333 s each on 16 vCPUs (Intel Xeon).", "LAK ground state, with core levels and field gradients, in VASP (169 atoms): 540 s on 16 vCPUs (AMD EPYC).", "HSE06 ground state, with core levels and field gradients, in VASP (169 atoms): 3,023 s on 16 vCPUs (Intel Xeon)."]}